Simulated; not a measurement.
{"formula": "Bi4B6O15", "space_group": "C2/c", "property": "Bader charges", "method": {"name": "r²SCAN, with Bader's analysis of the density", "program": "our DFT code", "known_error": "In our tests on over 100 crystals, our DFT code's and VASP's mean charges of an element differed by 0.01 e in the median, and by about 0.3 e at most, in perchlorates, where our DFT code's match a calculation with all the electrons."}, "notes": ["Sites are numbered by element in the order of the structure's list, and are given only where an element's atoms differ by 0.05 e or more.", "A Bader charge is not an oxidation state: in a salt it's usually smaller, and in an alloy it also counts how the atoms share the space.", "Our own script averages the atoms' charges, and gives any maximum of the density on a bond between two like atoms of a non-metal or metalloid to those atoms.", "The values leave out spin–orbit coupling.", "The remaining notes are on the crystal's structure and ground state.", "With spin–orbit coupling a gap in r²SCAN is usually too narrow, so it needn't be nearer the real one than the gap without."], "caution": "The crystal's structure or ground state is in some doubt; see the notes after the results.", "structure": {"cell": {"a": 11.828, "b": 4.531, "c": 19.432, "beta": 98.09}, "sites": [["Bi", "8f", 0.1293, 0.1889, 0.0934], ["Bi", "8f", 0.1461, 0.1996, 0.2999], ["B", "8f", 0.0665, 0.2771, 0.6965], ["B", "8f", 0.0989, 0.2943, 0.9117], ["B", "8f", 0.1694, 0.2065, 0.4723], ["O", "4e", 0, 0.847, 0.25], ["O", "8f", 0.0131, 0.1893, 0.6262], ["O", "8f", 0.0765, 0.4083, 0.1997], ["O", "8f", 0.0855, 0.4015, 0.4364], ["O", "8f", 0.1279, 0.0954, 0.9712], ["O", "8f", 0.1771, 0.1194, 0.7092], ["O", "8f", 0.1826, 0.2856, 0.8631], ["O", "8f", 0.2111, 0.274, 0.5485]], "relaxed_in": "r²SCAN", "starting_structure": "a calculated one from the Materials Project"}, "values": {"mean_charges_e": {"Bi": 2.05, "B": 2.43, "O": -1.52}, "charges_of_unlike_sites_e": {"O1": -1.56, "O2": -1.55, "O3": -1.45, "O4": -1.61, "O5": -1.59, "O6": -1.42, "O7": -1.44, "O8": -1.55}, "mean_basin_volumes_Å3": {"Bi": 17.0, "B": 1.2, "O": 12.2}}, "ground_state": {"method": "r²SCAN", "program": "our DFT code", "energy_above_hull_meV_per_atom": 1, "magnetic_order": "none"}, "notes_on_the_results": {"notes": ["The remaining notes are on the crystal's structure and ground state.", "The ground state's band edges weren't searched for again with spin–orbit coupling, so its gap with that may be too wide.", "Without spin–orbit coupling, a wide gap in r²SCAN of an oxide of Bi is typically within about 10% of the measured edge of absorption."]}, "run_times": {"this_property": ["Our DFT code, r²SCAN single point with Bader charges (50 atoms, 80 k-points): 45 s on 16 vCPUs (AMD EPYC)."]}}